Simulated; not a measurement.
{"formula": "RbLaS2", "space_group": "R-3m", "property": "dielectric response", "method": {"name": "r²SCAN perturbation theory for the field, and r²SCAN+rVV10 finite displacements for the vibrations, at 0 K", "program": "dft", "known_error": "In our tests against measurements, in r²SCAN, electronic permittivities of main-group and closed-shell compounds were typically 4% too high (65 crystals), and static ones under 20 were 4% off (85, mostly measured at room temperature)."}, "notes": ["The indices and the reflectance, at normal incidence, hold well below the gap and above the vibrations, and the polarisability is by Clausius and Mossotti's relation. A single permittivity is a mean over directions, and the single index and the reflectance follow from the mean electronic permittivity. The principal indices are listed lowest first, and the birefringence is their spread.", "Tensors have x along a and y in the plane of a and b, and a Born tensor is that of the atom at its site's listed position, with a row for each direction of the field.", "The listed frequencies are harmonic, at Γ and transverse, with each degenerate set given once. Stability away from Γ wasn't calculated.", "The remaining notes are on the crystal's structure and ground state.", "The gap in r²SCAN+rVV10 is typically 20 to 30% too narrow, by our tests."], "values": {"static_permittivity": 11.5, "electronic_permittivity": 4.34, "ionic_permittivity": 7.12, "refractive_index": 2.08, "principal_refractive_indices": [1.925, 2.159, 2.159], "birefringence": 0.234, "reflectance_below_the_gap": 0.124, "electronic_polarisability_Å3_per_formula_unit": 15.3, "static_permittivity_tensor": [[13.5, 0, 0], [0, 13.5, 0], [0, 0, 7.29]], "electronic_permittivity_tensor": [[4.66, 0, 0], [0, 4.66, 0], [0, 0, 3.7]], "born_charges_e": [{"site": "Rb", "mean": 1.25, "tensor": [[1.03, 0, 0], [0, 1.03, 0], [0, 0, 1.69]]}, {"site": "La", "mean": 3.64, "tensor": [[4.42, 0, 0], [0, 4.42, 0], [0, 0, 2.08]]}, {"site": "S", "mean": -2.45, "tensor": [[-2.73, 0, 0], [0, -2.73, 0], [0, 0, -1.89]]}], "infrared_active_frequencies_cm-1": [73, 119, 168, 219], "permittivity_that_each_adds": [0.0, 0.55, 5.92, 0.64], "other_optical_frequencies_cm-1": [192, 246], "highest_polar_longitudinal_frequency_cm-1": 286}, "structure": {"cell": {"a": 4.296, "c": 22.793}, "sites": [["Rb", "3a", 0, 0, 0], ["La", "3b", 0, 0, 0.5], ["S", "6c", 0, 0, 0.2337]], "relaxed_in": "r²SCAN+rVV10", "starting_structure": "a measured one from the Crystallography Open Database"}, "ground_state": {"method": "r²SCAN+rVV10", "program": "dft", "energy_above_hull_meV_per_atom": 0, "magnetic_order": "none"}, "notes_on_the_results": {"notes": ["Of the 7.12 that the ions add to the mean permittivity, 5.92 comes from the vibration at 168 cm⁻¹ (kinetic energy 75% S and 23% La) and 0.64 from that at 219 cm⁻¹ (66% S and 34% La). The lowest vibration that adds 0.1 or more is at 119 cm⁻¹ (70% Rb, 18% La and 12% S), and adds 0.55. The polar vibrations' mean frequency, weighted by what each adds and taken over inverse squares, is 164 cm⁻¹.", "The lowest optical vibration's kinetic energy is 68% Rb and 29% La, and the highest one's 100% S.", "The structure's symmetry forbids piezoelectricity."]}, "run_times": {"this_property": ["r²SCAN+rVV10 finite-difference Γ-point phonons with their ground state (4 atoms, 81 k-points): 2.2 min on 4 vCPUs (AMD EPYC).", "r²SCAN DFPT permittivity and Born charges with their ground state (4 atoms, 81 k-points, 400-point k-mesh for the field's response in a reduced basis): 2.0 min on 4 vCPUs (Intel Xeon).", "Together these used 17 vCPU-minutes."]}}